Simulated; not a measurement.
{"formula": "Ba2ZnReO6", "space_group": "Fm-3m", "property": "band gap and magnetic moments under pressure", "method": {"name": "r²SCAN, from cells of slightly less and more volume with the shape and atoms relaxed, at 0 K", "program": "dft", "known_error": "In our tests of r²SCAN on nine mostly stiff crystals without moments, the gap's dE/d ln V was on average 1.0 eV from the measured one and its dE/dP 7 meV per GPa, though a soft crystal's error per GPa can be many times that, and those tests say nothing of a magnet's slopes."}, "notes": ["The slopes leave out spin–orbit coupling, which can change them.", "The remaining notes are on the crystal's structure and ground state.", "The magnetic orders were compared without spin–orbit coupling, which is strong on Re, and can change which is lowest.", "r²SCAN can choose the wrong magnetic order, or give one to a crystal that really has none."], "caution": "Some of these results are doubtful; see the notes after them.", "structure": {"cell": {"a": 8.102}, "sites": [["Ba", "8c", 0.25, 0.25, 0.25], ["Zn", "4a", 0, 0, 0], ["Re", "4b", 0.5, 0.5, 0.5], ["O", "24e", 0.2623, 0, 0]], "relaxed_in": "r²SCAN", "starting_structure": "a calculated one from the Materials Project"}, "values": {"gap_slope_with_pressure_meV_per_GPa": -1.5, "gap_slope_with_log_volume_eV": 0.21, "least_direct_gap_slope_with_log_volume_eV": 0.14, "log_moment_slope_with_log_volume": 0.11, "hydrostatic_bulk_modulus_GPa": 143}, "ground_state": {"method": "r²SCAN", "program": "dft", "energy_above_hull_meV_per_atom": 3, "band_gap_eV": 0.16, "band_gap_with_spin_orbit_eV": 0.12, "magnetic_order": "ferromagnetic"}, "notes_on_the_results": {"notes": ["With 1% less and more volume (steps of 0.01 in ln V), and the shape and atoms relaxed, in the same magnetic order, the pressure changes by +1.47 and −1.39 GPa, which is a bulk modulus of 143 GPa.", "The r²SCAN gap changes by −3 meV when squeezed and by +1 meV when stretched, so dE/d ln V is 0.21 eV and dE/dP is −1.5 meV per GPa. The two sides differ, so that slope is rough.", "The least direct gap changes by −3 meV when squeezed and by 0 meV when stretched, so its dE/d ln V is 0.14 eV and its dE/dP is −1.0 meV per GPa. The two sides differ, so that slope is rough.", "The integral of the spin density's size, which is 0.11 μB per atom, changes by −0.12% when squeezed and by +0.11% when stretched, so d ln m/d ln V is 0.11. The net moment doesn't change.", "A slope of under 1 eV in the volume is within the method's error, so even its sign is unsure.", "The remaining notes are on the crystal's structure and ground state.", "A distortion to a lower symmetry strains the crystal by up to 0.5% and shifts atoms by up to 0.01 Å, which is averaged out in the structure that is given.", "Without a U, the gap in r²SCAN of a compound with moments on an open d shell can be several times too narrow."]}, "run_times": {"this_property": ["r²SCAN relaxation in a fixed cell, 5 runs (10 atoms, 7×7×7 k-mesh, spin-polarised): from 10 s (1 step) to 23 s (4 steps) on 16 vCPUs (AMD EPYC), summing to 77 s.", "r²SCAN single point with band energies, 3 runs (10 atoms, 7×7×7 k-mesh, bands at 116 k-points, spin-polarised): 15 to 22 s each on 16 vCPUs (AMD EPYC), summing to 58 s.", "Together these used 36 vCPU-minutes."]}}